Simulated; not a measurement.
{"formula": "ScRh2Pt", "space_group": "P4/mmm", "property": "Bader charges", "method": {"name": "r²SCAN, with Bader's analysis of the density", "program": "our DFT code", "known_error": "In our tests on over 100 crystals, our DFT code's and VASP's mean charges of an element differed by 0.01 e in the median, and by about 0.3 e at most, in perchlorates, where our DFT code's match a calculation with all the electrons."}, "notes": ["A Bader charge is not an oxidation state: in a salt it's usually smaller, and in an alloy it also counts how the atoms share the space.", "Our own script averages the atoms' charges, and gives any maximum of the density on a bond between two like atoms of a non-metal or metalloid to those atoms.", "Electrons between the atoms, as in an electride, count as an atom's unless the density has a maximum there.", "The values leave out spin–orbit coupling."], "values": {"mean_charges_e": {"Sc": 1.64, "Rh": -0.4, "Pt": -0.84}, "mean_basin_volumes_Å3": {"Sc": 9.2, "Rh": 16.2, "Pt": 18.7}}, "structure": {"cell": {"a": 3.944, "c": 3.878}, "sites": [["Sc", "1a", 0, 0, 0], ["Rh", "2e", 0, 0.5, 0.5], ["Pt", "1c", 0.5, 0.5, 0]], "relaxed_in": "r²SCAN", "starting_structure": "a calculated one from the Alexandria database"}, "ground_state": {"method": "r²SCAN", "program": "our DFT code", "energy_above_hull_meV_per_atom": 0, "magnetic_order": "none"}, "run_times": {"this_property": ["Our DFT code, r²SCAN single point with Bader charges (4 atoms, 3,528 k-points): 18 s on 4 vCPUs (AMD EPYC)."]}}